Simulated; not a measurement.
{"material": "amorphous Sb₅₄Te₄₆", "nominal_atomic_percent": {"Sb": 54.0, "Te": 46.0}, "how_its_cells_were_made": "A learned potential (a NEP) cooled 6 melts of about 100 atoms (starting temperature 1200 K) at 2.1 K/ps, under 0.3 GPa, and another, PET-MAD, annealed them. VASP, in r²SCAN+rVV10 without spin, then relaxed each glass's atoms and volume at 0 K. The melts were cooled under a load, which was chosen to bring six trial glasses near their measured densities. So fast a quench leaves more disorder than a real glass has, and the composition may really crystallise or unmix.", "cell": "Number 1 of 6. One cell's values scatter about the glass's.", "atoms_in_the_cell": {"Sb": 54, "Te": 46}, "structure": {"method": "A learned potential's quench, last relaxed in r²SCAN+rVV10 by our DFT code.", "cubic_cell_side_angstrom": 15.203, "positions_angstrom": {"Sb": [[0.54, 13.85, 10.49], [12.73, 9.21, 14.82], [7.73, 11.28, 10.69], [4.58, 4.76, 3.15], [13.63, 11.87, 10.8], [6.1, 7.04, 5.88], [4.77, 2.53, 8.4], [1.61, 9.48, 10.11], [9.64, 5.37, 10.89], [14.71, 7.22, 1.04], [5.99, 11.08, 6.35], [4.53, 2.13, 1.75], [3.77, 4.09, 12.0], [0.54, 2.6, 9.24], [1.74, 10.1, 13.62], [9.25, 4.2, 4.07], [14.84, 0.15, 7.9], [0.63, 1.22, 13.31], [7.09, 9.39, 2.42], [9.51, 13.48, 11.47], [13.7, 11.66, 3.45], [2.29, 2.84, 6.99], [7.28, 8.87, 7.83], [1.87, 7.78, 2.63], [5.68, 0.66, 4.85], [9.27, 9.46, 12.34], [2.64, 5.63, 6.55], [8.36, 7.41, 4.1], [8.65, 13.47, 7.13], [8.34, 11.69, 4.78], [7.42, 6.61, 14.35], [1.3, 6.5, 10.26], [1.86, 14.05, 2.69], [13.57, 13.61, 14.56], [11.98, 0.34, 8.34], [11.85, 6.77, 9.5], [1.39, 11.49, 6.65], [11.82, 14.78, 5.52], [10.4, 6.12, 6.98], [10.06, 11.93, 0.99], [8.03, 2.93, 0.31], [6.37, 0.83, 12.54], [6.16, 13.5, 8.68], [4.23, 15.12, 7.27], [0.23, 6.71, 7.61], [11.36, 12.84, 9.23], [11.65, 2.47, 13.52], [5.33, 11.95, 12.26], [5.25, 8.63, 0.12], [11.2, 5.8, 2.54], [5.53, 12.23, 1.81], [13.61, 3.84, 5.0], [0.99, 7.27, 13.76], [14.97, 4.32, 0.79]], "Te": [[13.15, 0.23, 12.21], [4.0, 5.93, 9.63], [14.94, 0.62, 0.72], [14.41, 10.19, 8.66], [6.57, 3.65, 12.23], [3.46, 1.52, 10.76], [12.75, 6.65, 4.81], [14.45, 0.64, 5.05], [4.76, 9.17, 4.53], [13.95, 4.22, 13.33], [11.5, 10.04, 2.66], [13.89, 8.3, 12.36], [9.32, 1.84, 2.53], [11.66, 14.22, 1.4], [7.28, 7.47, 11.67], [7.8, 0.3, 10.08], [8.79, 0.56, 14.07], [11.32, 11.57, 13.57], [2.92, 9.22, 7.56], [3.05, 10.34, 0.94], [11.12, 2.93, 5.97], [13.86, 4.33, 7.96], [9.95, 4.84, 14.53], [2.94, 2.77, 14.69], [2.44, 1.54, 3.51], [2.68, 12.49, 9.34], [14.79, 10.95, 0.51], [5.78, 3.45, 5.47], [8.21, 0.82, 6.16], [6.97, 11.89, 14.55], [7.66, 13.75, 2.98], [10.82, 9.36, 9.96], [3.61, 6.38, 0.51], [0.1, 9.62, 4.59], [12.61, 12.1, 6.09], [10.99, 2.83, 10.83], [1.65, 13.71, 13.09], [9.73, 8.97, 6.43], [7.19, 5.42, 2.12], [8.15, 5.03, 8.51], [4.28, 9.3, 12.25], [12.62, 3.37, 2.04], [1.43, 5.17, 3.93], [3.43, 12.7, 4.7], [3.84, 14.2, 0.66], [9.12, 8.48, 0.46]]}}, "density": {"method": "The volume that VASP's r²SCAN+rVV10 gave after the learned potential's quench.", "known_error": "It was about 4% under the measured density in 32 chalcogenide glasses and films.", "g_per_cm3": 5.88}, "thermal_conductivity": {"method": "Calculated by the harmonic theory of Allen and Feldman, in r²SCAN+rVV10 without spin, by our plane-wave PAW DFT code. That relaxed the cell's atoms again at its volume, to 0.003 eV/Å, and found its force constants by perturbation theory, at 300 eV and Γ. They were interpolated to 4×4×4 wavevectors, with the long-ranged forces of the Born charges. A mode's diffusivity sums its couplings to the others by the heat flux, and we gave that sum's delta function a Gaussian's standard deviation of 0.27 meV, which is four spacings of the lower half of the modes. The modes have Bose–Einstein statistics, and the structure is frozen at every temperature. Anharmonicity, the long free paths of sound waves, any electrons' heat and a film's interfaces are left out.", "known_error": "It usually reads low, and it failed its check on changes. For about 35 chalcogenide glasses and films at room temperature, it gave a median of about 0.75 of the measured value, and 0.6 to 1.15 for eight in ten. Most bulk selenides read about 0.7, as did Ge₂Sb₂Te₅, the best-measured film, while one laboratory's films and two Te-rich glasses mostly read high. It followed the changes among bulk Ge–Ga–Se glasses, but among like tellurides it did worse than assuming none. Other temperatures are unchecked, and many such glasses soften or crystallise below 600 K.", "at_300_k_w_per_m_k": 0.16, "along_x_y_and_z_at_300_k_w_per_m_k": [0.145, 0.164, 0.17], "by_temperature_w_per_m_k": {"100 K": 0.149, "150 K": 0.156, "200 K": 0.158, "250 K": 0.159, "300 K": 0.16, "400 K": 0.161, "500 K": 0.161, "600 K": 0.161}}, "dielectric_response": {"method": "Perturbation theory in r²SCAN+rVV10 by our DFT code, on one shifted k-point, with the ions' part from the harmonic modes at Γ. One soft mode can dominate that part in a cell.", "known_error": "These weren't checked against measurements, and defect levels in a quenched cell's gap can inflate them. In 99 chalcogenide cells the electronic constant was a median 6% above that of a method in VASP, and the static one 9%. In this cell, the program warned that the k-points may be too few for this response.", "electronic_dielectric_constant": 22.7, "static_dielectric_constant": 51.9, "mean_born_charges_e": {"Sb": 2.21, "Te": -2.59}}, "notes_on_the_results": {"remarks": ["6 of the 6 melts showed Bragg peaks at first, and ended amorphous only when cooled again, faster."]}, "run_times": ["r²SCAN+rVV10 relaxation, perturbation theory with a field and Allen–Feldman sums in our DFT code (100 atoms): 3,422 s on 16 vCPUs (AMD EPYC)."]}